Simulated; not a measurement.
{"formula": "WSi2", "space_group": "P6_222", "property": "point defect", "of": {"defect": "Si vacancy"}, "method": {"name": "r²SCAN supercell at one k-point, searched from several starting structures in PBEsol, corrected for its size, and set against HSE06's band edges", "program": "VASP 6.6.1, with our DFT code for the band edges and the permittivity, and pydefect 0.10.1 for the correction", "known_error": "This sort of defect wasn't checked systematically, but donors' levels deeper than 0.1 eV were 0.4 eV from measured ones on average, and anion vacancies' 0.6 eV; formation energies were 0.5 eV off for Schottky and Frenkel pairs, nearly all in halides, and a like calculation of neutral oxygen vacancies was 0.8 eV off."}, "notes": ["Charges from +2 to −4 were calculated, in a supercell of 72 atoms whose images lie 10.3 Å apart. There, at one mean-value k-point, away from Γ, VASP relaxed ten defect structures with PBEsol, and then, with r²SCAN, the best at each charge that the defect held. A relaxation stops, often at its first step in the second functional, once it is predicted to gain under 4 meV more in the first or 8 meV in the second, and that gain is counted. One that runs out of steps may have up to 50 meV left. The size correction (after Kumagai and Oba) uses a static permittivity of 48 to 52 by axis.", "The remaining notes are on the crystal's structure and ground state.", "A real form can lie above another if it is made at high pressure or temperature. DFT can also misrank two forms, as r²SCAN puts rutile above anatase, and hcp Co above bcc.", "In an intermetallic compound, boride, carbide or silicide of a transition metal, the gap in r²SCAN can be too wide as well as too narrow."], "caution": "Some of these results are doubtful; see the notes after them.", "values": {"host_band_gap_eV": 0.44, "stable_charges": [-3, -4], "further_charges_may_be_stable": true, "transition_levels": [{"charges": "-3/-4", "above_valence_band_eV": null, "below_conduction_band_eV": null}], "formation_energy_with_fermi_level_at_valence_band_top_eV": {"-3": null, "-4": 0.07}, "formation_energy_with_fermi_level_in_mid_gap_eV": -0.81, "growth_for_these_energies": {"favours_the_defect": "most", "chemical_potentials_from_elements_at_0_K_eV": {"Si": -0.13}, "in_equilibrium_with": ["solid W₃Si₄ from Alexandria"]}, "opposite_growth": {"chemical_potentials_from_elements_at_0_K_eV": {"Si": 0.0}, "in_equilibrium_with": ["elemental Si"], "adds_to_formation_energy_eV": 0.13}}, "structure": {"cell": {"a": 4.58, "c": 6.609}, "sites": [["W", "3c", 0.5, 0, 0], ["Si", "6i", 0.1636, 0.3272, 0]], "relaxed_in": "r²SCAN", "starting_structure": "a calculated one from the Materials Project"}, "ground_state": {"method": "r²SCAN", "program": "our DFT code", "energy_above_hull_meV_per_atom": 72, "magnetic_order": "none"}, "notes_on_the_results": {"notes": ["Aligned by the mean electrostatic potential, HSE06's valence-band top lies 0.16 eV below r²SCAN's, and its conduction-band bottom 0.13 eV above r²SCAN's, whose gap is 0.15 eV with the supercell's settings. These values leave out spin–orbit coupling, which narrows the ground state's gap by 0.02 eV. Unless it is said below, a deep level stays put while those edges move, so its depth changes by that edge's shift.", "The level (−3/−4) isn't settled: at a charge of −3, its hole might trap itself in so polar a crystal, and no distortion that would trap it was calculated. It isn't known whether the defect can turn positive.", "At a charge of −4, its 5 nearest Si (at first 2.56 to 2.67 Å away) move about 0.2 Å inwards, and its 5 nearest W (at first 2.58 to 2.67 Å away) move about 0.05 Å outwards.", "These further numbers aren't settled. With a calculated band mass of 0.47 free-electron masses, a hydrogen-like model would bind the hole at a charge of −3 by roughly 0.04 eV.", "Whether a charge more positive than −3 is stable isn't known, since that turns on an energy that this method can't give.", "These numbers aren't settled, and are only for information. With the Fermi level at the valence-band top, the formation energy came out at −0.01 eV or less at a charge of 0, 0.00 eV or less at −1, 0.01 eV or less at −2 and 0.03 eV or less at −3. A bound isn't a run's energy, but that of the next charge with a weakly bound carrier added.", "With the Fermi level less than 0.43 eV below the conduction-band bottom its energy is below zero, so it would form until it had pushed the Fermi level back.", "The remaining notes are on the crystal's structure and ground state.", "The crystal lies 72 meV per atom above another structure of this formula, a measured one (COD 1532195) in space group I4/mmm."]}, "run_times": {"this_property": ["Our DFT code, r²SCAN single point (9 atoms, 100 k-points): 5 s on 4 vCPUs (AMD EPYC).", "Our DFT code, HSE06 single point with band energies (9 atoms, 144 k-points, bands at 3 k-points): 39 s on 16 vCPUs (AMD EPYC).", "Our DFT code, r²SCAN single point with band energies (9 atoms, 245 k-points, bands at 4 k-points): 7 s on 4 vCPUs (AMD EPYC).", "Our DFT code, r²SCAN DFPT Γ-point phonons, permittivity and Born charges with their ground state (9 atoms, 245 k-points, 700-point k-mesh for the density and further k-points of its own for the field's response): 25 s on 16 vCPUs (AMD EPYC).", "pydefect, finite-size charge corrections, 9 runs: 2 to 3 s each on 4 vCPUs, summing to 20 s.", "Its runs, timed or not, include those on the perfect crystal, and any on an element, but not those behind its hull of competing phases."]}}